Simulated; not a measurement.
{"formula": "La2ZnGe3", "space_group": "Fmmm", "property": "electric field gradients and quadrupole couplings", "method": {"name": "r²SCAN", "program": "dft", "known_error": "In our tests on 74 crystals, 83 quadrupole couplings of various elements lay typically 10% from the measured ones, and within 25% four times in five, though small ones can be far off."}, "notes": ["The gradients are for atoms at rest. Vzz is the tensor's principal value of largest size. A coupling is the size of eQVzz/h, for the isotope's tabulated quadrupole moment Q (Stone, IAEA, INDC(NDS)-0833, 2021). A site's number counts its element's sites in the structure's order."], "caution": "Some of these results are doubtful; see the notes after them.", "structure": {"cell": {"a": 8.792, "b": 8.568, "c": 14.747}, "sites": [["La", "8f", 0.25, 0.25, 0.25], ["La", "8g", 0.243, 0, 0], ["Zn", "8i", 0, 0, 0.3337], ["Ge", "8i", 0, 0, 0.1693], ["Ge", "16m", 0, 0.2424, 0.4156]], "relaxed_in": "r²SCAN", "starting_structure": "a calculated one, made by putting other elements into a structure from the Materials Project or the Crystallography Open Database and relaxing it with the learned potential PET-OMat"}, "values": {"sites": {"La1": {"Vzz_1e21_V_per_m2": 3.52, "asymmetry": 0.33, "Vzz_axis": "along a", "isotope": "139La", "quadrupole_coupling_size_MHz": 17.6, "highest_NQR_line_MHz": 3.72}, "La2": {"Vzz_1e21_V_per_m2": -3.13, "asymmetry": 0.94, "Vzz_axis": "along c", "isotope": "139La", "quadrupole_coupling_size_MHz": 15.6, "highest_NQR_line_MHz": 3.02}, "Zn": {"Vzz_1e21_V_per_m2": null}, "Ge1": {"Vzz_1e21_V_per_m2": -9.36, "asymmetry": 0.91, "isotope": "73Ge", "quadrupole_coupling_size_MHz": 44.3, "highest_NQR_line_MHz": 6.87}, "Ge2": {"Vzz_1e21_V_per_m2": -9.25, "asymmetry": 0.78, "isotope": "73Ge", "quadrupole_coupling_size_MHz": 43.9, "highest_NQR_line_MHz": 6.93}}}, "ground_state": {"method": "r²SCAN", "program": "dft", "energy_above_hull_meV_per_atom": 20, "magnetic_order": "none"}, "notes_on_the_results": {"notes": ["In 10²¹ V/m², Vzz comes out as −0.22 (asymmetry 0.93) at Zn. That isn't given as a value, since it changes much with the k-points.", "At Ge1 and Ge2, a coarser mesh of k-points may change the gradient by up to a quarter, or by 0.04 × 10²¹ V/m² where it is small.", "Where the asymmetry is near 1, Vzz's sign and axis say little."]}, "run_times": {"this_property": ["r²SCAN single point with electric field gradients, 2 runs (12 atoms): 15 s (360 k-points) and 16 s (720 k-points) on 16 vCPUs (AMD EPYC)."]}}